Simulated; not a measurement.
{"formula": "MgPt5Bi", "space_group": "P4/mmm", "property": "electric field gradients and quadrupole couplings", "method": {"name": "r²SCAN", "program": "dft", "known_error": "These runs use's own PAW data, which differ from the ground state's."}, "notes": ["Spin–orbit coupling is left out, which can move the gradients at and beside Pt and Bi. In our tests it moved some heavy elements' by next to nothing, and Bi's in Bi₂Se₃ by over half."], "caution": "Some of these results are doubtful; see the notes after them.", "values": {"sites": {"Mg": {"Vzz_1e21_V_per_m2": -0.22, "asymmetry": 0.0, "isotope": "25Mg", "quadrupole_coupling_size_MHz": 1.05, "highest_NQR_line_MHz": 0.315}, "Pt1": {"Vzz_1e21_V_per_m2": -9.89, "asymmetry": 0.0}, "Pt2": {"Vzz_1e21_V_per_m2": 9.62, "asymmetry": 0.32}, "Bi": {"Vzz_1e21_V_per_m2": -9.85, "asymmetry": 0.0, "Vzz_axis": "along c", "isotope": "209Bi", "quadrupole_coupling_size_MHz": 101, "highest_NQR_line_MHz": 16.8}}}, "structure": {"cell": {"a": 3.946, "c": 7.908}, "sites": [["Mg", "1a", 0, 0, 0], ["Pt", "1c", 0.5, 0.5, 0], ["Pt", "4i", 0, 0.5, 0.2468], ["Bi", "1d", 0.5, 0.5, 0.5]], "relaxed_in": "r²SCAN", "starting_structure": "a calculated one from the Alexandria database"}, "ground_state": {"method": "r²SCAN", "program": "dft", "energy_above_hull_meV_per_atom": 44, "magnetic_order": "none"}, "notes_on_the_results": {"notes": ["The gradients are for atoms at rest. Vzz is the tensor's principal value of largest size. A coupling is the size of eQVzz/h, for the isotope's tabulated quadrupole moment Q (Stone, IAEA, INDC(NDS)-0833, 2021, and for Bi arXiv:2503.19488). A site's number counts its element's sites in the structure's order.", "By Löwdin's projections in the DFT code, Bi's p orbital along the axis of Vzz holds 1.12 electrons, and the two across it 1.07 each on average. These counts move charge from anions to cations, so they compare only between sites with like neighbours, and to about 0.03 electron. In our tests an imbalance of under 0.2 electron followed the gradient poorly.", "The gradient at Pt1 and Pt2 is what is left of large parts that cancel.", "At Mg, Pt1 and Pt2, a coarser mesh of k-points may change the gradient by up to a quarter, or by 0.04 × 10²¹ V/m² where it is small.", "We haven't compared a gradient at Pt1 and Pt2 with measurement, so the known error doesn't cover it."]}, "run_times": {"this_property": ["r²SCAN single point with electric field gradients (7 atoms, 3,150 k-points): 1.9 min on 4 vCPUs (Intel Xeon).", "r²SCAN single point with electric field gradients on a coarser k-mesh as a check (7 atoms, 1,536 k-points): 76 s on 4 vCPUs (Intel Xeon).", "r²SCAN single point (7 atoms, 810 k-points): 22 s on 4 vCPUs (AMD EPYC).", "Together these used 14 vCPU-minutes."]}}